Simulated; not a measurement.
{"formula": "Ag8SnSe6", "space_group": "Pmn2_1", "property": "elastic stiffness", "method": {"name": "r²SCAN, from the stresses under strains of about 1% with the atoms relaxed, at 0 K", "program": "dft", "known_error": "In our tests of r²SCAN on semiconductors and insulators without moments, the bulk modulus was typically 6% from the measured one (167 crystals), and the shear modulus 4%, mostly too high (57). The strained cells have tetrahedra with Blöchl's correction."}, "notes": ["The constants are the independent ones, in Voigt's notation, with x along a and y in the plane of a and b.", "The first three moduli are a polycrystal's, as Hill's means of Reuss's and Voigt's bounds, and they give the sound speeds and the Debye temperature. The hydrostatic bulk modulus is a single crystal's, in the limit of zero pressure. The minimum conductivity is Cahill's estimate of what vibrations alone would carry in the same solid fully disordered, at high temperature, and isn't the crystal's.", "An elastically stable crystal can still have unstable vibrations.", "The values leave out spin–orbit coupling.", "The remaining notes are on the crystal's structure and ground state.", "r²SCAN puts Cu's and Ag's filled d levels too high, so such a compound's gap is typically 0.6 to 1.1 eV too narrow, and can close."], "caution": "The crystal's structure or ground state is in some doubt; see the notes after the results.", "structure": {"cell": {"a": 8.057, "b": 7.843, "c": 11.028}, "sites": [["Ag", "2a", 0, 0.1224, 0], ["Ag", "2a", 0, 0.2096, 0.4288], ["Ag", "4b", 0.2181, 0.6663, 0.0978], ["Ag", "4b", 0.212, 0.612, 0.8244], ["Ag", "4b", 0.1921, 0.0338, 0.2226], ["Sn", "2a", 0, 0.7486, 0.475], ["Se", "2a", 0, 0.3128, 0.2031], ["Se", "2a", 0, 0.5007, 0.6225], ["Se", "2a", 0, 0.7915, 0.9561], ["Se", "2a", 0, 1.0051, 0.613], ["Se", "4b", 0.2405, 0.2538, 0.8479]], "relaxed_in": "r²SCAN", "starting_structure": "a measured one from the Crystallography Open Database"}, "values": {"bulk_modulus_GPa": 41.3, "shear_modulus_GPa": 12.3, "young_modulus_GPa": 33.5, "poisson_ratio": 0.36, "elastically_stable": true, "elastic_constants_GPa": {"C11": 60.8, "C12": 31.9, "C13": 38.6, "C22": 58.6, "C23": 30.8, "C33": 51.1, "C44": 11.4, "C55": 17.7, "C66": 11.1}, "density_g_per_cm3": 6.94, "hydrostatic_bulk_modulus_GPa": 41.1, "bulk_modulus_bounds_GPa": [41.1, 41.5], "shear_modulus_bounds_GPa": [11.9, 12.7], "universal_anisotropy_index": 0.34, "bulk_over_shear_modulus": 3.37, "young_moduli_along_x_y_z_GPa": [29.8, 37.7, 23.9], "linear_compressibilities_along_x_y_z_per_TPa": [5.34, 8.77, 10.3], "longitudinal_sound_speed_km_per_s": 2.88, "transverse_sound_speed_km_per_s": 1.33, "mean_sound_speed_km_per_s": 1.5, "debye_temperature_K": 156, "minimum_lattice_thermal_conductivity_W_per_m_K": 0.38}, "measured": ["Measured: density 7.12 g/cm³ (theoretical density from X-ray cell).", "Measured: density 7.01 g/cm³ (298 K, directly measured density).", "Measured: density 7.01 g/cm³ (298 K, directly measured, not X-ray).", "Measured: mean speed of sound 1.533 km/s (polycrystal, 295 K, ultrasonic pulse-echo)."], "ground_state": {"method": "r²SCAN", "program": "dft", "energy_above_hull_meV_per_atom": 0, "magnetic_order": "none"}, "notes_on_the_results": {"notes": ["The remaining notes are on the crystal's structure and ground state.", "The crystal's relaxation moved far from the starting structure."]}, "run_times": {"this_property": ["r²SCAN relaxation in a fixed cell for the elastic constants, 7 runs (30 atoms, 336 k-points): from 2.2 min (4 steps) to 3.6 min (6 steps) on 16 vCPUs (AMD EPYC), summing to 20 min.", "r²SCAN single point for the elastic constants (30 atoms, 336 k-points): 90 s on 16 vCPUs (AMD EPYC).", "Together these used 5.8 vCPU-hours."]}}